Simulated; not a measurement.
{"formula": "LiTaO3", "space_group": "R3c", "property": "a dopant's or impurity's charge states, levels and formation energy", "of": {"defect": "Sc on Li's site"}, "series": ["Guests on Li's site in LiTaO3 (R3c)", "Sc on Li's site in different crystals"], "results": {"r²SCAN": {"method": {"name": "r²SCAN supercell at one k-point, searched from several starting structures in PBEsol, corrected for its size, and set against HSE06's band edges, with the energies of the states that are stable or nearly so from a larger supercell of 190 atoms", "program": "VASP 6.6.1 for the supercells and the alignment of the band edges, and our DFT code for the host's permittivities, gap in HSE06 and competing phases, with our own scripts for the search, the relaxations and the size correction", "known_error": "As it's run here, against 16 measured levels of s and p elements on a site (12 in Si or Ge), this method was 0.09 eV off on average, or 7% of the gap (34% at worst), where guessing mid-gap is 31% off. That passed our mark. It gave no value for 2 more. The tests of the method as it's run here weren't blind: the calculation, and our rules for which values count, were refined after results on those cases had been seen, though nothing was fitted to them. Formation energies were checked only for 8 interstitial 3d metals in Si, and were 0.43 eV (16%) from measured ones on average, and mostly too low.", "formation_energies": "They are VASP's, all lowered by 0.14 eV, which is our DFT code's difference from it on single points at a charge of +2, each with its own elements. That is because VASP's PAW files here are lighter."}, "values": {"host_band_gap_in_HSE06_eV": 5.44, "stable_charges": [2, 1], "further_charges_may_be_stable": true, "transition_levels": [{"charges": "+2/+1", "above_valence_band_eV": null, "below_conduction_band_eV": null}], "formation_energy_with_fermi_level_at_valence_band_top_eV": {"+2": -8.06, "+1": null}, "formation_energy_with_fermi_level_in_mid_gap_eV": -2.62, "growth_for_these_energies": {"favours_the_defect": "most", "chemical_potentials_from_elements_at_0_K_eV": {"Sc": -3.05, "Li": -1.29}, "in_equilibrium_with": ["solid LiTaO₂ (structure by analogy)", "solid ScTaO₄ from the Materials Project"]}, "unpaired_electrons": {"+2": 0, "+1": 1}}, "bader_charges": {"method": "Bader's partition of r²SCAN's density in our DFT code, on VASP's structures and spins, in units of e. They are usually much smaller than formal charges.", "by_the_cell's_charge": {"+2": {"guest": 2.11, "atom_that_it_replaces": 0.91, "nearest_neighbours": [{"element": "O", "count": 6, "mean_charge": -1.33, "in_the_perfect_crystal": -1.32}]}}}, "second_code": {"method": "Our DFT code repeated the stable states in r²SCAN as single points on VASP's structures and spins, with its own PAW files and its own energies of the elements. It then searched each for a lower electronic state, with the spin free and the atoms held. The structures, the band edges, any change in a larger supercell and any hydrogen-like estimate are taken from the first calculation, so those aren't checked. For a localised carrier only the closed shell at its structure was repeated, since its energy is taken from that.", "formation_energy_from_the_elements_in_mid_gap": {"VASP_eV": -4.25, "dft_eV": -4.38, "difference_as_percent": -3.2}, "search_by_charge": {"+2": "It found no state more than 0.05 eV lower."}}}, "HSE06": {"method": {"name": "HSE06 supercell at one k-point, with the atoms relaxed from where r²SCAN left them after a search in PBEsol, and corrected for its size, with r²SCAN's changes of energy in a larger supercell of 190 atoms", "program": "Our DFT code, after the semilocal runs in VASP 6.6.1, with our own scripts for the search, the relaxations and the size correction", "known_error": "As it's run here, against 18 measured levels of s and p elements on a site (13 in Si or Ge), this method was 0.08 eV off on average, or 9% of the gap (36% at worst), and mostly too high, where guessing mid-gap is 32% off. That passed our mark. The tests of the method as it's run here weren't blind: the calculation, and our rules for which values count, were refined after results on those cases had been seen, though nothing was fitted to them."}, "values": {"host_band_gap_eV": 5.43, "stable_charges": null, "transition_levels": [{"charges": "+2/+1", "above_valence_band_eV": null, "below_conduction_band_eV": null}, {"charges": "+1/0", "above_valence_band_eV": null, "below_conduction_band_eV": null}]}}, "DD-RSH-CAM": {"method": {"name": "DD-RSH-CAM supercell at one k-point, with the atoms relaxed from where r²SCAN left them after a search in PBEsol, and corrected for its size, with r²SCAN's changes of energy in a larger supercell of 190 atoms", "program": "Our DFT code, after the semilocal runs in VASP 6.6.1, with our own scripts for the search, the relaxations and the size correction", "known_error": "As it's run here, against 16 measured levels of s and p elements on a site (13 in Si or Ge), this method was 0.10 eV off on average, or 10% of the gap (42% at worst), and mostly too high, where guessing mid-gap is 31% off. That passed our mark. It gave no value for 2 more. The tests of the method as it's run here weren't blind: the calculation, and our rules for which values count, were refined after results on those cases had been seen, though nothing was fitted to them."}, "values": {"host_band_gap_eV": 6.54, "stable_charges": [2, 1, 0], "further_charges_may_be_stable": true, "transition_levels": [{"charges": "+2/+1", "above_valence_band_eV": 5.94, "below_conduction_band_eV": 0.6}, {"charges": "+1/0", "above_valence_band_eV": null, "below_conduction_band_eV": null}], "capture_of_a_carrier": {"charge_before": 1, "captures": "hole", "zero_phonon_line_eV": 5.94, "relaxation_energy_eV": 0.93, "mean_phonon_energy_meV": 88, "huang_rhys_factor": 10.6, "classical_barrier_to_nonradiative_capture_eV": 6.77, "emission_peak_if_radiative_eV": 5.01, "emission_width_at_300_K_eV": 0.69}}}}, "agreement": "The functionals r²SCAN and DD-RSH-CAM agree that this defect can turn positive (a donor level), but not on its charges: in r²SCAN it is stable at a charge of +2 and +1; in DD-RSH-CAM at +2, +1 and 0. A level counts here however deep it is, and needn't dope the crystal. In r²SCAN a state at a disputed charge isn't counted, so that difference may not be real. Further charges may be stable in each. The defect has no settled list of charges in HSE06. No level has a value in two of them. Levels that aren't settled in r²SCAN, HSE06 and DD-RSH-CAM are left out of this comparison, and may differ more. These results aren't independent: the hybrids start from r²SCAN's structures and spins, or from each other's, and try no other charge, and r²SCAN takes HSE06's band edges.", "formation_energy_from_the_elements_in_mid_gap": {"about": "The guest comes from its element at 0 K, and any atom that it replaces returns to its own, so no compound limits their chemical potentials. The Fermi level is in the middle of HSE06's gap, and each method has its own lowest charge there. The elements have r²SCAN's structures and magnetic orders in each method, but for weak moments and moves worth under 0.05 eV, and any change that r²SCAN found in a larger supercell is added in each. Unless it's noted otherwise, the r²SCAN and rev-vdW-DF2 values are VASP's, shifted by our DFT code's difference from it on single points in r²SCAN. The HSE06 value comes from the same code and supercells as its levels, with no dispersion forces. The rev-vdW-DF2 value comes from single points in VASP on r²SCAN's structures and spins, at each charge within 0.5 eV of the lowest in r²SCAN. HSE06's and rev-vdW-DF2's formation energies haven't been checked against measurements. HSE06's value rests on elemental Sc, and a hybrid is poorly suited to a metal with partly filled d bands.", "r²SCAN": {"program": "VASP, shifted towards our DFT code", "charge": 2, "energy_eV": -4.38}, "HSE06": {"program": "our DFT code", "charge": 2, "energy_eV": -4.56, "by_charge_with_fermi_level_at_valence_band_top_eV": {"+2": -9.99}}, "rev-vdW-DF2": {"program": "VASP, shifted towards our DFT code", "charge": 2, "energy_eV": -4.07}, "agreement": {"on_the_sign": "they agree", "spread_eV": 0.49, "spread_as_percent_of_the_mean_size": 11}}, "explaining_quantities": {"about": "These are for the first supercell, and the charges that came out stable, except those whose energy is only an estimate. Each functional relaxes from the last one's structure, and stops once it's predicted to gain under 8 meV more (16 in r²SCAN, after its first step), so distances may be a few hundredths of an Å off its own minimum, or still the last one's. One k-point can split bonds that should be equal, by as much as 6% for a soft centre in a narrow gap, and so a splitting of that size doesn't show a real distortion. A guest's move off its site may be false too. Orbitals are Kohn–Sham ones at the supercell's one k-point, which misses the band edges, and count from that functional's own valence-band top with no correction for the cell's charge, so they aren't transition levels. The nearest atoms needn't all be bonded.", "host_band_edges_on_r²SCAN's_structure_with_the_mean_potentials_aligned": {"r²SCAN": {"valence_band_top_eV": 0.0, "conduction_band_bottom_eV": 4.33}, "HSE06": {"valence_band_top_eV": -0.72, "conduction_band_bottom_eV": 4.71}}, "host_static_permittivity_in_r²SCAN_principal_values": [34.2, 39.5, 39.5], "r²SCAN": {"moments_and_shares": "within VASP's atomic spheres", "nearest_atoms_of_the_replaced_atom_Å": {"O": [2.03, 2.03, 2.03, 2.27, 2.28, 2.28]}, "by_charge": {"+2": {"nearest_atoms_Å": {"O": [2.05, 2.05, 2.06, 2.18, 2.19, 2.19]}, "guest_off_its_site_Å": 0.01, "largest_move_of_a_host_atom_Å": 0.12, "the_cell's_moment_μB": 0, "highest_filled_orbital": {"eV": -0.08, "percent_on_the_guest": 0}, "lowest_empty_orbital": {"eV": 4.41, "percent_on_the_guest": 2}}, "+1": {"is_settled": false, "nearest_atoms_Å": {"O": [2.06, 2.07, 2.09, 2.16, 2.17, 2.22]}, "guest_off_its_site_Å": 0.09, "largest_move_of_a_host_atom_Å": 0.11, "percent_of_the_trapped_carrier_on_the_guest": 12}}}, "HSE06": {"moments_and_shares": "Hirshfeld's and Voronoi's, in our DFT code", "nearest_atoms_of_the_replaced_atom_Å": {"O": [2.04, 2.04, 2.05, 2.28, 2.28, 2.29]}, "by_charge": {"+2": {"is_settled": false, "nearest_atoms_Å": {"O": [2.04, 2.04, 2.04, 2.16, 2.17, 2.18]}, "guest_off_its_site_Å": 0.02, "largest_move_of_a_host_atom_Å": 0.11, "the_cell's_moment_μB": 0, "highest_filled_orbital": {"eV": -0.09, "percent_on_the_guest": 0}, "lowest_empty_orbital": {"eV": 5.55, "percent_on_the_guest": 1}}}}, "DD-RSH-CAM": {"moments_and_shares": "Hirshfeld's and Voronoi's, in our DFT code", "nearest_atoms_of_the_replaced_atom_Å": {"O": [2.06, 2.06, 2.06, 2.28, 2.29, 2.3]}, "by_charge": {"+2": {"nearest_atoms_Å": {"O": [2.06, 2.06, 2.06, 2.16, 2.17, 2.17]}, "guest_off_its_site_Å": 0.03, "largest_move_of_a_host_atom_Å": 0.11, "the_cell's_moment_μB": 0, "highest_filled_orbital": {"eV": -0.08, "percent_on_the_guest": 0}, "lowest_empty_orbital": {"eV": 6.69, "percent_on_the_guest": 1}}, "+1": {"nearest_atoms_Å": {"O": [2.06, 2.06, 2.08, 2.14, 2.14, 2.19]}, "guest_off_its_site_Å": 0.1, "largest_move_of_a_host_atom_Å": 0.11, "the_cell's_moment_μB": 1, "moment_on_the_guest_μB": 0.06, "highest_filled_orbital": {"eV": 5.03, "percent_on_the_guest": 5}, "lowest_empty_orbital": {"eV": 6.7, "percent_on_the_guest": 1}}}}}, "structure": {"host": {"relaxed_in": "r²SCAN", "relaxed_by": "our DFT code", "cell": {"a": 5.137, "c": 13.801}, "sites": [["Li", "6a", 0, 0, 0], ["Ta", "6a", 0, 0, 0.2171], ["O", "18b", 0.0471, 0.3436, 0.286]], "starting_structure": "a measured one from the Crystallography Open Database"}, "defect_in_r²SCAN": {"supercell_vectors_Å": [[5.137, -8.898, 0.0], [-5.137, -8.898, 0.0], [-5.137, -2.966, -9.201]], "the_16_nearest_atoms_from_the_guest_by_charge_Å": {"+2": [["O", 1.94, 0.05, -0.67], ["O", -0.94, -1.7, -0.67], ["O", -1.01, 1.67, -0.67], ["O", 0.58, -1.41, 1.56], ["O", 0.93, 1.22, 1.56], ["O", -1.52, 0.2, 1.57], ["Ta", 0.0, 0.0, 3.06], ["Ta", 2.68, 1.52, 0.68], ["Ta", -0.03, -3.08, 0.68], ["Ta", -2.66, 1.57, 0.69], ["O", 1.55, -2.79, -0.64], ["O", -3.19, 0.06, -0.65], ["O", 1.64, 2.75, -0.64], ["O", 1.0, -1.31, -2.93], ["O", -1.64, -0.21, -2.93], ["O", 0.63, 1.53, -2.93]], "+1, not settled": [["O", -1.07, 1.61, -0.72], ["O", 1.91, 0.01, -0.78], ["O", -0.98, -1.71, -0.71], ["O", 0.82, 1.21, 1.59], ["O", 0.55, -1.45, 1.52], ["O", -1.61, 0.15, 1.53], ["Ta", -0.06, -0.02, 2.99], ["Ta", 2.58, 1.43, 0.6], ["Ta", -0.08, -3.1, 0.62], ["Ta", -2.71, 1.5, 0.64], ["O", 1.56, 2.69, -0.7], ["O", 1.49, -2.84, -0.7], ["O", -3.26, 0.01, -0.7], ["O", 0.57, 1.48, -2.99], ["O", 0.94, -1.37, -3.01], ["Ta", -0.04, 2.99, -1.71]]}}}, "notes": {"on all the methods": ["Charges from +2 to 0 were calculated, in a supercell of 80 atoms whose images lie 10.3 Å apart. There, at one mean-value k-point, away from Γ, VASP relaxed 24 defect structures with PBEsol, and then, with r²SCAN, the best at each charge that the defect held. A relaxation stops, often at its first step in the second functional, once it is predicted to gain under 4 meV more in the first or 8 meV in the second (16 after its first step), and that gain is counted. One that runs out of steps may have up to 50 meV left. The size correction (after Kumagai and Oba) uses a static permittivity of 34 to 39 by axis. Of the structures in PBEsol, 12 began from random distortions, at a charge of +2. Where PBEsol left other forms near the best there, the lowest few were relaxed in r²SCAN too. That stage found no clearly lower state that is counted.", "Only the nearest neighbours are listed, so longer bonds may be left out.", "Every value leaves out spin–orbit coupling, which in r²SCAN narrows the host's gap by 0.12 eV (3%).", "The host was relaxed with its symmetry kept. On a coarser k-mesh that both codes took, VASP's gap with the supercell's PAW files differs from our DFT code's in HSE06 by −0.098 eV (−1.8%), and in DD-RSH-CAM by −0.198 eV (−3.0%). The conduction-band bottom is set by our DFT code's gap, so depths below it from VASP's cells would change by as much against VASP's own.", "DD-RSH-CAM's share of exact exchange comes from the electronic permittivity in r²SCAN, and wasn't made self-consistent. Fitted to the screening in the random-phase approximation on r²SCAN's bands, its inverse range is 1.42 Å⁻¹.", "The search can still miss a lower structure. In 91 settled defects of a random sample, twelve further random starting structures at each charge that they held lowered the least energy at some Fermi level by over 0.1 eV in 11, in r²SCAN's first supercell. The median of those falls was 0.4 eV (17% of the gap), and the largest 1.9 eV. Counting unstable charges too, 27 of 424 states fell by over 0.1 eV. This record's values include no such further random structures.", "To scale any error here, 0.1 eV is 1.8% of this crystal's gap in HSE06. The tests and other runs of ours that the methods' notes cite mostly used earlier builds of the programs."], "on r²SCAN": ["Aligned by the mean electrostatic potential, HSE06's valence-band top lies 0.72 eV below r²SCAN's, and its conduction-band bottom 0.38 eV above r²SCAN's, whose gap is 4.33 eV with the supercell's settings. Unless it is said below, a deep level stays put while those edges move, so its depth changes by that edge's shift.", "With r²SCAN, VASP also relaxed the states that are stable or nearly so in a larger supercell, of 190 atoms whose images lie 13.7 Å apart, and corrected them likewise. That changed their energies by +0.05 eV at +2 and −0.01 eV at +1 with the electron trapped. The results include those changes, while the structures and the relaxation that follows a capture are the first cell's. Any other charge takes the change of the nearest one that was repeated without a trapped carrier. Counting from the valence-band top, the first cell alone gave (+2/+1) at 4.97 eV; (+1/0) not settled. Not all of that is settled.", "It isn't known whether the defect can turn negative.", "At a charge of +2, it has 6 O at 2.05 to 2.19 Å, where Li had 6 O at 2.04 to 2.28 Å. At a charge of +1 the defect has the localised electron. 42% of its orbital is on one Ta, with 12% on one Sc and 14% in all on two more Ta nearby. The first Ta's 6 bonds to O, of 1.88 to 2.13 Å, change by between −0.04 and +0.08 Å.", "The following capture's numbers are only for information, and aren't settled, since the energy of one of its two charges isn't. At a charge of +1 the defect can capture a hole from the valence-band top, which frees 4.91 eV. The atoms then move, by 1.8 amu^½ Å in mass-weighted distance, and give 0.73 eV to phonons, so the emission peaks at 4.18 eV. Of that relaxation, 0.37 eV is the correction for the cell's size, mostly for the ions' polarisation beyond it. The motion and its forces are only those within the cell. By the forces that set off that motion, the phonons' mean energy is 77 meV, and so the Huang–Rhys factor is 9.5. That makes the band 0.56 eV wide at half its height in the cold, and 0.59 eV at 300 K. The two states' parabolas cross 6.0 eV up, which is the classical barrier to capture without light. Any error in HSE06's gap passes into these energies.", "Where Sc has a partly filled d or f shell, its levels are less sure, since r²SCAN misplaces such a shell.", "At a charge of +1 the electron is loosely trapped. In our tests such ones came out up to 1.1 eV deeper than in HSE06, so that charge's energy and levels aren't settled. Whether a charge more negative than +1 is stable isn't known, since that turns on an energy that this method can't give.", "These numbers aren't settled, and are only for information. With the Fermi level at the valence-band top, the formation energy came out at −3.15 eV at a charge of +1 and 2.27 eV or less at 0. A bound isn't a run's energy, but that of the next charge with a weakly bound carrier added. A localised carrier's energy is from an orbital of the distorted cell without it, and moves with its band edge from r²SCAN to HSE06. Counted from the valence-band top, the runs put the level (+2/+1) at 4.91 eV.", "O₂ is taken as no richer than at 1000 K and 1 bar, and all else is at 0 K. With the Fermi level less than 4.03 eV above the valence-band top its energy is below zero, so it would form until it had pushed the Fermi level back.", "In such a compound of Ta, HSE06's gap may be too wide as well as too narrow, and the levels' depths err with it. The edges' error also passes into the formation energies of charged states, and of those with a shallow or localised carrier.", "The chemical potentials rest on energies at 0 K in r²SCAN, by our DFT code, of the elements, the host and any competing phases, each relaxed within its symmetry and searched for lower magnetic states in small cells. Those phases were picked from lists of known and predicted crystals by earlier calculations and learned potentials' estimates, so one may have been missed. Unmeasured cells that seem to be only the host with a little of the guest weren't counted.", "The formation energy depends only on the difference between the two chemical potentials, and other pairs may give the same.", "The potentials depend on a compound of which our lists have no measured structure. If it isn't really so stable, the defect would usually cost less."], "on HSE06": ["Our DFT code then relaxed the perfect cell and two of the defect's structures in HSE06, on the same lattice. The perfect cell's atoms moved by up to 0.02 Å, which gained 0.08 eV, and the defect's structures were given the same moves beforehand. The valence-band top and the gap of 5.43 eV are HSE06's by our DFT code for the crystal's own cell, whose atoms were relaxed likewise, but on a k-mesh and with its symmetry kept. That narrowed the gap by 0.01 eV.", "At each structure's end our DFT code searched for a lower electronic state, with the net spin free. The atoms were held in that search, so it can miss a state that is lower only once they have moved. For the states that count it found none more than 0.03 eV lower.", "With r²SCAN, VASP also relaxed the states that are stable or nearly so in a larger supercell, of 190 atoms whose images lie 13.7 Å apart, and corrected them likewise. That changed their energies by +0.05 eV at +2 and −0.01 eV at +1. HSE06 wasn't run in that cell, and its energies at those charges are given the same changes. Any other charge takes the change of the nearest one that was repeated without a trapped carrier. Where its own electron is spread and not trapped, that state takes the change of the one without it.", "As the Fermi level rises through the gap, the defect's charge seems to go from +2 to +1, then 0. (+2/+1) isn't settled: at a charge of +1, the study in r²SCAN, with self-interaction taken out, traps its electron, and the hybrid binds it less than that study does, and by under 0.6 eV if at all, starting from a structure from that study. (+1/0) isn't settled: at a charge of +1, the study in r²SCAN, with self-interaction taken out, traps its electron, and the hybrid binds it less than that study does, and by under 0.6 eV if at all, starting from a structure from that study. It isn't known whether the defect can turn negative.", "Counting from the valence-band top, the study from r²SCAN's energies, in HSE06's gap of 5.44 eV on r²SCAN's structure, has (+2/+1) at 4.91 eV; (+1/0) not settled. That study's energy at a charge of +1 isn't plain r²SCAN's, whose self-interaction tends to spread a carrier. The trapped electron's energy is taken from its orbital, as calculated in the same structure without that carrier. Not all of that study's levels are settled.", "At a charge of +2, it has 6 O at 2.04 to 2.18 Å, where Li had 6 O at 2.05 to 2.29 Å.", "The defect's own relaxation in HSE06 gained 0.03 eV at +2. With self-interaction taken out, the study in r²SCAN traps an electron 0.53 eV from the conduction-band bottom, at a charge of +1. Methods can differ by half an eV or more on such a carrier, even on one structure.", "Where Sc has a partly filled d or f shell, its levels are less sure, since its starting structures and spins come from semilocal functionals, and a hybrid too can misplace such a shell.", "These further numbers aren't settled. A state at a charge of +1 isn't counted, since a carrier is bound less than in r²SCAN with its self-interaction taken out. If it is counted, then by HSE06's own states, at +2 and +1, (+2/+1) lies 0.21 eV below the conduction-band bottom. The energy of so spread an electron depends on the cell. At its one k-point, the perfect crystal's lowest empty level lies 0.20 eV above the conduction-band bottom, and the electron gains up to 0.16 eV by exchange with itself.", "In such a compound of Ta, HSE06's gap may be too wide as well as too narrow, and the levels' depths err with it."], "on DD-RSH-CAM": ["Our DFT code then relaxed the perfect cell and two of the defect's structures in DD-RSH-CAM, on the same lattice. The perfect cell's atoms moved by up to 0.04 Å, which gained 0.30 eV, and the defect's structures were given the same moves beforehand. The valence-band top and the gap of 6.54 eV are DD-RSH-CAM's by our DFT code for the crystal's own cell, whose atoms were relaxed likewise, but on a k-mesh and with its symmetry kept. That narrowed the gap by 0.01 eV. DD-RSH-CAM's share of exact exchange falls from 100% at short range to 22% at long range, which is the inverse of the crystal's electronic permittivity, and is half way between at 0.3 Å. Where a band edge is made of d levels whose shell isn't full, DD-RSH-CAM's gap can be far too wide: by 1 to 3 eV in the monoxides from MnO to NiO (Liu et al., 2020, J. Phys.: Condens. Matter 32, 015502). In our tests it is 0.7 eV too wide in TiO₂, whose shell is empty, and in LiCoO₂, whose cobalt has no moment, it is 6.5 eV where HSE06 gives 4.2.", "At each structure's end our DFT code searched for a lower electronic state, with the net spin free. The atoms were held in that search, so it can miss a state that is lower only once they have moved. For the states that count it found none more than 0.03 eV lower.", "With r²SCAN, VASP also relaxed the states that are stable or nearly so in a larger supercell, of 190 atoms whose images lie 13.7 Å apart, and corrected them likewise. That changed their energies by +0.05 eV at +2 and −0.01 eV at +1. DD-RSH-CAM wasn't run in that cell, and its energies at those charges are given the same changes. Any other charge takes the change of the nearest one that was repeated without a trapped carrier. Where its own electron is spread and not trapped, that state takes the change of the one without it.", "As the Fermi level rises through the gap, the defect's charge goes from +2 to +1, then 0. (+2/+1) lies 5.94 eV above the valence-band top and 0.60 eV below the conduction-band bottom. (+1/0) isn't settled: at a charge of 0, a further electron may well be held like the one before it, but this method can't show by how much. It isn't known whether the defect can turn negative.", "Counting from the valence-band top, the study from r²SCAN's energies, in HSE06's gap of 5.4 eV, has (+2/+1) at 4.91 eV; (+1/0) not settled. That puts (+2/+1) 0.53 eV below HSE06's conduction-band bottom. That study's energy at a charge of +1 isn't plain r²SCAN's, whose self-interaction tends to spread a carrier. The trapped electron's energy is taken from its orbital, as calculated in the same structure without that carrier. Not all of that study's levels are settled.", "At a charge of +2, it has 6 O at 2.06 to 2.17 Å, where Li had 6 O at 2.06 to 2.29 Å. At a charge of +1, with one unpaired electron and 54% of the atoms' spin on one Ta, it has 6 O at 2.06 to 2.19 Å, where Li had 6 O at 2.06 to 2.29 Å.", "The defect's own relaxation in DD-RSH-CAM gained 0.07 eV at +2 and 0.09 eV at +1. With self-interaction taken out, the study in r²SCAN traps an electron 0.53 eV from the conduction-band bottom, at a charge of +1. Methods can differ by half an eV or more on such a carrier, even on one structure.", "At a charge of +1 the defect can capture a hole from the valence-band top, which frees 5.94 eV. The atoms then move, by 1.9 amu^½ Å in mass-weighted distance, and give 0.93 eV to phonons, so the emission peaks at 5.01 eV. Of that relaxation, 0.36 eV is the correction for the cell's size, mostly for the ions' polarisation beyond it. The motion and its forces are only those within the cell. By the forces that set off that motion, the phonons' mean energy is 88 meV, and so the Huang–Rhys factor is 11. That makes the band 0.67 eV wide at half its height in the cold, and 0.69 eV at 300 K. The two states' parabolas cross 6.8 eV up, which is the classical barrier to capture without light. Any error in DD-RSH-CAM's gap passes into these energies. Stiff modes rule the phonons' mean energy, so the Huang–Rhys factor is a lower bound. This hybrid's light, as it's calculated here, wasn't checked against measurement.", "Where Sc has a partly filled d or f shell, its levels are less sure, since its starting structures and spins come from semilocal functionals, and a hybrid too can misplace such a shell."]}, "run_times": ["HSE06 single point, with a search for lower states, in our DFT code (80 atoms): 482 s on 8 vCPUs (AMD EPYC).", "HSE06 relaxation, with a search for lower states, in our DFT code, 3 runs (80 atoms): 239 to 2,879 s each on 8 vCPUs (AMD EPYC, Intel Xeon).", "HSE06 band edges of the host in our DFT code (10 atoms): 16 s on 16 vCPUs (AMD EPYC).", "HSE06 relaxation of the host's own cell in our DFT code (10 atoms): 72 s on 8 vCPUs (Intel Xeon).", "HSE06 band edges of the host in our DFT code (10 atoms): 183 s on 8 vCPUs (Intel Xeon).", "DD-RSH-CAM single point, with a search for lower states, in our DFT code, 2 runs (80 atoms): 318 to 613 s each on 8 vCPUs (AMD EPYC, Intel Xeon).", "DD-RSH-CAM relaxation, with a search for lower states, in our DFT code, 3 runs (80 atoms): 610 to 3,087 s each on 8 vCPUs (AMD EPYC, Intel Xeon).", "DD-RSH-CAM band edges of the host in our DFT code (10 atoms): 32 s on 16 vCPUs (AMD EPYC).", "DD-RSH-CAM relaxation of the host's own cell in our DFT code (10 atoms): 115 s on 8 vCPUs (AMD EPYC).", "DD-RSH-CAM band edges of the host in our DFT code (10 atoms): 120 s on 8 vCPUs (AMD EPYC).", "HSE06 single point of a reference in our DFT code, 2 runs (1 to 2 atoms): 10 to 34 s each on 8 vCPUs (AMD EPYC).", "r²SCAN single point, with a search for lower states, in our DFT code, 3 runs (80 atoms): 76 to 101 s each on 8 vCPUs (Intel Xeon).", "r²SCAN single point of a reference in our DFT code, 2 runs (1 to 2 atoms): 3 to 11 s each on 8 vCPUs (AMD EPYC)."]}